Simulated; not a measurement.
{"formula": "Ba2SrY2Cu2PtO10", "space_group": "C2/m", "property": "altermagnetism and spin splitting", "method": {"name": "r²SCAN+U (U = 3 eV on Cu)", "program": "dft", "known_error": "Its classing of a given order agreed with a second analysis for all 137 antiferromagnets in our tests, so it is as sure as the calculated order and structure."}, "notes": ["The values leave out spin–orbit coupling.", "The remaining notes are on the crystal's structure and ground state.", "In our tests on ten oxides and oxychlorides of divalent Cu, the gap in r²SCAN with a U missed measured ones by 0.4 eV on average, and was from 1.0 too narrow to 0.4 too wide.", "r²SCAN+U can choose the wrong magnetic order, or give one to a crystal that really has none.", "Where Cu is beyond divalent, the gap and the moments can be false: r²SCAN with a U gave both to LaCuO₃, whose films are paramagnetic metals (Wang et al., arXiv:2504.07369, 2025)."], "structure": {"cell": {"a": 12.445, "b": 5.74, "c": 7.333, "beta": 105.52}, "sites": [["Ba", "4i", 0.1499, 0, 0.5276], ["Sr", "2a", 0, 0, 0], ["Y", "4i", 0.3097, 0, 0.1254], ["Cu", "4i", 0.4138, 0, 0.8027], ["Pt", "2d", 0, 0.5, 0.5], ["O", "4i", 0.3335, 0, 0.4531], ["O", "8j", 0.0191, 0.2751, 0.7211], ["O", "8j", 0.1756, 0.2634, 0.1203]], "relaxed_in": "r²SCAN+U (U = 3 eV on Cu)", "starting_structure": "a calculated one from the Materials Project"}, "values": {"is_altermagnet": false, "largest_spin_moment_within_a_sphere_μB": 0.64}, "ground_state": {"method": "r²SCAN+U", "program": "dft", "energy_above_hull_meV_per_atom": 0, "magnetic_order": "antiferromagnetic"}, "notes_on_the_results": {"notes": ["In the calculated order, spins are opposed in all of the Cu–Cu pairs at 3.11 Å. The real crystal's pattern can be another.", "It isn't an altermagnet, since an inversion takes one spin's atoms to the other's, which makes the two spins' bands the same at every k-point. None of the orders that were searched is one."]}}